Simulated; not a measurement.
{"formula": "V2IrAl", "space_group": "F-43m", "property": "Mössbauer parameters", "of": {"nucleus": "193Ir"}, "method": {"name": "r²SCAN", "program": "dft", "known_error": "In our tests its isomer shifts missed 7 measured ones by 0.12 mm/s on average, of a range of 2.5, but none was in an alloy."}, "notes": ["The parameters are for atoms at rest. They are calculated with harder PAW data than usual. Velocities are for the γ ray of 73 keV.", "The hyperfine field rests on the calculated magnetic order, leaves out its orbital and dipolar parts, which can be as large, and isn't given as a value. It has hardly been tested at this nucleus, and may be several times off.", "The isomer shift is against Ir metal, from the density at the nucleus by a straight line that is fitted to the measured shifts of 7 sites. So few sites make the known error itself unsure, and five of them are complex ions, which we calculated in salts of our own choice.", "The values leave out spin–orbit coupling.", "The remaining notes are on the crystal's structure and ground state.", "r²SCAN can give a metal moments that are too large, or that the real one lacks, and can choose the wrong order.", "r²SCAN's large moments on V made several metals' volumes over 5% too large in our tests."], "structure": {"cell": {"a": 6.044}, "sites": [["V", "4a", 0, 0, 0], ["V", "4c", 0.25, 0.25, 0.25], ["Ir", "4b", 0.5, 0.5, 0.5], ["Al", "4d", 0.75, 0.75, 0.75]], "relaxed_in": "r²SCAN", "starting_structure": "a calculated one from the Open Quantum Materials Database"}, "values": {"sites": {"Ir": {"isomer_shift_mm_per_s": 0.9, "quadrupole_splitting_mm_per_s": 0, "contact_hyperfine_field_T": null}}}, "ground_state": {"method": "r²SCAN", "program": "dft", "energy_above_hull_meV_per_atom": 22, "magnetic_order": "ferrimagnetic"}, "notes_on_the_results": {"notes": ["At Ir the calculation gives a contact hyperfine field of −24.7 T, counted as positive along the crystal's net spin moment.", "By Löwdin's projections, Ir's d orbitals hold 8.00 electrons. These counts move charge from anions to cations, so they compare only between sites with like neighbours, and to about 0.03 electron."]}, "run_times": {"this_property": ["r²SCAN single point with electric field gradients (4 atoms, 26×26×26 k-mesh, spin-polarised, 800 eV cutoff): 1.7 min on 16 vCPUs (Intel Xeon).", "r²SCAN single point with electric field gradients (4 atoms, 19×19×19 k-mesh, spin-polarised, 800 eV cutoff): 3.8 min on 4 vCPUs (Intel Xeon).", "r²SCAN single point (4 atoms, 16×16×16 k-mesh, spin-polarised): 24 s on 4 vCPUs (AMD EPYC).", "Together these used 44 vCPU-minutes."]}}